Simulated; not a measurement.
{"formula": "La9ScSn2", "space_group": "P4/mmm", "property": "a calculation that gave no result", "of": {"calculation": "a Mössbauer calculation", "settings": {"element": "Sn"}}, "method": {"name": "a Mössbauer calculation, for the crystal as relaxed in r²SCAN", "program": "dft"}, "caution": "The crystal's structure or ground state is in some doubt; see the notes after the results.", "structure": {"cell": {"a": 5.075, "c": 15.405}, "sites": [["La", "1a", 0, 0, 0], ["La", "2e", 0, 0.5, 0.5], ["La", "2g", 0, 0, 0.3331], ["La", "4i", 0, 0.5, 0.1707], ["Sc", "1c", 0.5, 0.5, 0], ["Sn", "2h", 0.5, 0.5, 0.3368]], "relaxed_in": "r²SCAN", "starting_structure": "a calculated one from the Alexandria database"}, "ground_state": {"method": "r²SCAN", "program": "dft", "energy_above_hull_meV_per_atom": 44, "magnetic_order": "antiferromagnetic"}, "notes_on_the_results": {"notes": ["The electrons settled in another state when they were calculated again.", "The remaining notes are on the crystal's structure and ground state.", "DFT often gives a metal weak moments that the real one lacks, so this one's may not be real."]}, "run_times": {"this_calculation": ["r²SCAN single point with electric field gradients, 2 runs (24 atoms, 324 k-points, spin-polarised): 8.0 to 9.7 min each on 16 vCPUs (AMD EPYC)."]}}